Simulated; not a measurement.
{"formula": "Cu4AgBi", "space_group": "F-43m", "property": "Bader charges", "method": {"name": "r²SCAN, with Bader's analysis of the density", "program": "our DFT code", "known_error": "In our tests on over 100 crystals, our DFT code's and VASP's mean charges of an element differed by 0.01 e in the median, and by about 0.3 e at most, in perchlorates, where our DFT code's match a calculation with all the electrons."}, "notes": ["A Bader charge is not an oxidation state: in a salt it's usually smaller, and in an alloy it also counts how the atoms share the space.", "Our own script averages the atoms' charges, and gives any maximum of the density on a bond between two like atoms of a non-metal or metalloid to those atoms.", "Electrons between the atoms, as in an electride, count as an atom's unless the density has a maximum there.", "The values leave out spin–orbit coupling."], "structure": {"cell": {"a": 7.12}, "sites": [["Cu", "16e", 0.6259, 0.6259, 0.6259], ["Ag", "4a", 0, 0, 0], ["Bi", "4c", 0.25, 0.25, 0.25]], "relaxed_in": "r²SCAN", "starting_structure": "a calculated one from the Alexandria database"}, "values": {"mean_charges_e": {"Cu": -0.07, "Ag": 0.01, "Bi": 0.25}, "mean_basin_volumes_Å3": {"Cu": 12.8, "Ag": 17.3, "Bi": 21.7}}, "ground_state": {"method": "r²SCAN", "program": "our DFT code", "energy_above_hull_meV_per_atom": 131, "magnetic_order": "none"}, "run_times": {"this_property": ["Our DFT code, r²SCAN single point with Bader charges (6 atoms, 1,024 k-points): 13 s on 4 vCPUs (Intel Xeon)."]}}